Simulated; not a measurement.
{"material": "amorphous SiO₂/largely crystalline HfO₂ with an oxide layer of 75% Zr and 25% Sc", "family": "dipole layers between amorphous silica and largely crystalline hafnia", "design": {"dopant": "Zr", "codopant": "Sc", "share": 25}, "added_cations_1e14_per_cm2": {"Sc": 1.81, "Zr": 5.44}, "method": "Learned potentials made this structure. NEP89 quenched the two films, and PET-MAD relaxed them, and then, with every mass set to 25 u, melted the middle of the stack at 5000 K, held it at 3200 K for 4.5 ps, cooled it to 1400 K in 9 ps and then to 100 K, and relaxed it. r²SCAN at 500 eV (PAW, Γ point, dipole correction) then relaxed it for up to 12 steps, towards 0.12 eV/Å. Atoms tagged 0 stayed where the potentials put them, and those tagged 2 moved as one body. The undoped stacks' and crystalline oxides' values were calculated beforehand in the DFT code, with the same PAW files. A threshold shift is the vacuum step of a blank, which is the same stack with a layer of HfO₂, less this stack's.", "check_against_measurements": "This method missed its check: for six elements, differences between mean shifts were 0.32 V off, where 0.25 was allowed and predicting no change gives 0.44. That supports a large change's direction, and not its size. The other quantities are unchecked. Measured with Sc alone, in other stacks: −0.05 V for a whole film of its oxide, with fixed charge taken out (Adachi et al., ECS Transactions 11(4), 157, 2007). No measured shift was compared for Zr.", "limits": "There is no silicon channel, gate metal or fixed charge, and the layer was put at the interface by hand. The potentials have no explicit long-range electrostatics. PET-MAD's energies favour large dipoles more than r²SCAN's do, so it probably exaggerates differences between layers. The slab's free faces can set its gap. The melt's height is fixed by an assumed volume for each oxide, which the added thickness mostly repeats.", "note": "This is one small glass. Its step scatters from glass to glass by 0.6 to 1.2 V, depending on the layer, so only the mean of many is a prediction. A state's shares are as the DFT code divides it among the atoms, and another division would give other shares.", "zero_of_the_shifts": "The blank only adds HfO₂ to HfO₂, which should shift nothing, yet its vacuum step lies 0.26 ± 0.05 V from that of the stack with no layer, for an unknown cause. So the zero of these shifts is unsure by about that much, and those from the blank were mostly more negative than the measured ones. This layer's mean shift is negative from the blank and positive from the stack with no layer, so the calculation doesn't show which way it moves a threshold.", "threshold_shift_of_all_cells_V": {"mean": -0.095, "standard_error": 0.066, "cells": 127, "mean_from_the_stack_with_no_layer": 0.167}, "r2SCAN": {"vacuum_step_hafnia_less_silica_eV": -1.79, "slab_gap_eV": 4.082, "highest_filled_state_shares": {"O": 0.95, "Si": 0.0, "Hf": 0.04, "Zr": 0.01, "Sc": 0.0}, "lowest_empty_state_shares": {"O": 0.39, "Si": 0.0, "Hf": 0.6, "Zr": 0.01, "Sc": 0.0}, "threshold_shift_V": 0.219, "largest_force_left_eV_per_angstrom": 0.324, "dopants": {"Sc": {"effective_coordination_number": 4.0, "oxygen_bond_angstrom": 2.042, "share_of_its_oxygens_on_Si": 0.38, "share_of_its_oxygens_on_Hf": 0.5}, "Zr": {"effective_coordination_number": 5.45, "oxygen_bond_angstrom": 2.096, "share_of_its_oxygens_on_Si": 0.15, "share_of_its_oxygens_on_Hf": 0.73}}, "Si_O_Si_bridges": 44, "oxygens_on_one_Si": 8, "O_O_bonds": 0}, "structure_from_the_learned_potentials": {"cell_angstrom": [10.5, 10.5, 29.0], "elements": "O Si Si O O Si Si O O Si O O O O O O Si Si O O O O O Si O O O O O Si O O Si Si Si O O O O O Si O Si O O Si O Si O O O O O O Si Si Si O Si O Si O O O O O Si Si Si O O O O O O O Hf O O Hf Hf O Hf O Hf O O Hf O O O Hf O O Hf O Hf O O Hf O O O O Hf O O O Hf Hf O O O Hf O Hf O Hf O O O Hf O Hf O Hf O O O Hf O O Hf O O Hf O Hf O O O Hf O O Zr O O Zr O O Zr Zr Zr O O O Sc O O Sc O O O O O Zr O", "tags": "01110110100100100000110011110000010110001101001101000110001101001101100012212112121121211212222111121122221221122221211121122112121112212211212211111111111111111111111", "positions_angstrom": [[3.617, 1.126, 7.397], [10.181, 0.184, 11.991], [7.673, 9.616, 10.901], [7.61, 0.425, 9.955], [2.63, 7.328, 5.57], [7.009, 5.918, 11.805], [3.327, 1.857, 11.565], [6.095, 4.151, 5.807], [7.34, 6.932, 13.009], [1.507, 3.139, 6.193], [9.418, 0.23, 6.024], [1.896, 8.225, 9.971], [2.141, 4.634, 5.954], [0.182, 6.115, 6.016], [6.338, 2.895, 10.11], [10.441, 2.784, 5.861], [6.279, 2.517, 5.998], [1.749, 6.162, 6.346], [7.219, 9.412, 6.876], [8.988, 1.961, 7.947], [4.107, 0.46, 11.903], [8.774, 9.784, 12.119], [2.459, 2.173, 5.296], [8.832, 9.543, 6.977], [6.589, 4.455, 12.288], [4.288, 8.631, 10.803], [8.094, 8.238, 10.168], [8.058, 0.968, 15.43], [9.32, 8.074, 6.581], [2.61, 7.685, 8.666], [4.846, 8.746, 6.337], [6.202, 2.205, 7.596], [6.778, 5.261, 6.798], [4.735, 9.512, 12.062], [9.443, 6.507, 6.952], [10.026, 0.998, 10.531], [6.734, 1.952, 12.667], [1.699, 2.822, 7.788], [9.465, 6.393, 8.584], [7.808, 2.2, 5.546], [1.125, 8.053, 11.358], [5.784, 6.483, 10.887], [3.26, 8.761, 6.114], [10.291, 7.242, 11.01], [5.09, 1.649, 5.281], [9.194, 1.832, 6.322], [2.848, 1.761, 9.975], [1.55, 6.558, 13.938], [9.324, 9.931, 8.475], [8.254, 5.708, 10.783], [3.969, 6.852, 8.98], [2.619, 8.9, 7.591], [6.53, 4.688, 8.298], [0.854, 9.563, 11.888], [6.033, 3.042, 11.706], [3.077, 2.262, 8.424], [6.088, 8.315, 7.243], [6.265, 6.781, 6.753], [9.046, 6.905, 10.07], [2.27, 2.146, 12.736], [3.602, 1.123, 5.766], [4.417, 3.05, 11.722], [8.343, 5.433, 6.453], [1.749, 6.509, 7.954], [6.401, 9.503, 11.927], [10.457, 6.667, 14.34], [5.746, 3.326, 8.675], [9.032, 0.853, 9.211], [5.07, 7.528, 9.934], [5.972, 8.356, 8.876], [3.092, 10.142, 5.263], [4.138, 3.494, 8.524], [4.265, 9.961, 19.347], [0.211, 7.933, 21.713], [0.26, 9.685, 23.668], [1.188, 8.118, 18.029], [1.626, 9.683, 22.193], [0.786, 6.114, 16.72], [4.472, 8.776, 13.444], [6.874, 2.676, 22.212], [10.305, 8.185, 19.602], [5.463, 0.931, 21.723], [8.08, 2.424, 18.015], [6.768, 2.739, 19.866], [9.466, 4.427, 23.304], [9.142, 8.241, 17.693], [8.318, 9.68, 23.733], [10.352, 4.383, 19.574], [1.243, 4.233, 18.157], [7.986, 4.426, 21.925], [3.771, 9.426, 16.585], [6.874, 6.177, 22.211], [3.061, 9.681, 23.727], [8.32, 6.18, 23.733], [1.625, 2.682, 22.19], [6.619, 9.62, 20.186], [10.142, 0.93, 15.414], [3.341, 3.123, 16.393], [6.893, 0.618, 18.014], [6.878, 9.678, 22.207], [1.399, 9.648, 20.058], [10.244, 0.941, 13.389], [5.504, 2.676, 23.684], [5.459, 4.426, 21.725], [1.624, 6.183, 22.193], [2.74, 7.933, 21.909], [9.368, 2.605, 19.716], [7.989, 7.928, 21.92], [9.464, 7.929, 23.303], [5.433, 4.354, 19.598], [6.315, 6.211, 20.099], [5.46, 7.922, 21.724], [8.319, 2.676, 23.737], [9.466, 0.93, 23.302], [5.505, 6.175, 23.684], [2.642, 2.806, 18.318], [0.209, 4.432, 21.712], [5.667, 0.846, 19.611], [9.276, 6.244, 19.497], [9.6, 1.168, 17.572], [0.262, 2.682, 23.669], [5.042, 4.28, 16.32], [9.388, 9.882, 19.754], [4.207, 4.43, 23.305], [5.504, 9.679, 23.674], [5.418, 8.063, 19.586], [1.325, 6.142, 19.996], [2.743, 0.931, 21.907], [1.416, 2.688, 20.098], [4.208, 7.929, 23.305], [6.361, 4.958, 17.931], [6.375, 8.885, 15.395], [0.126, 0.936, 19.527], [2.739, 4.435, 21.909], [0.26, 6.18, 23.67], [7.126, 2.604, 14.56], [0.214, 0.936, 21.711], [4.209, 0.929, 23.304], [6.625, 7.958, 17.962], [4.341, 2.425, 19.32], [7.991, 0.929, 21.917], [7.943, 6.285, 17.941], [3.062, 2.682, 23.72], [3.062, 6.183, 23.724], [4.307, 8.07, 15.31], [6.67, 2.93, 16.607], [8.602, 6.244, 16.107], [2.216, 6.163, 18.204], [3.77, 4.751, 18.517], [4.57, 6.191, 15.956], [7.636, 9.527, 16.833], [9.983, 4.834, 15.621], [2.648, 9.574, 18.184], [0.585, 2.749, 15.473], [1.89, 7.134, 12.452], [0.797, 9.919, 16.008], [7.577, 8.675, 13.778], [1.82, 0.964, 18.178], [8.961, 9.069, 15.211], [2.307, 3.111, 14.472], [9.082, 4.256, 17.714], [3.649, 7.556, 18.762], [2.252, 7.591, 14.995], [1.844, 4.983, 14.177], [8.659, 3.79, 14.575], [0.076, 8.02, 16.07], [5.335, 3.586, 14.55]]}, "structure_after_r2SCAN": {"cell_angstrom": [10.5, 10.5, 29.0], "elements": "O Si Si O O Si Si O O Si O O O O O O Si Si O O O O O Si O O O O O Si O O Si Si Si O O O O O Si O Si O O Si O Si O O O O O O Si Si Si O Si O Si O O O O O Si Si Si O O O O O O O Hf O O Hf Hf O Hf O Hf O O Hf O O O Hf O O Hf O Hf O O Hf O O O O Hf O O O Hf Hf O O O Hf O Hf O Hf O O O Hf O Hf O Hf O O O Hf O O Hf O O Hf O Hf O O O Hf O O Zr O O Zr O O Zr Zr Zr O O O Sc O O Sc O O O O O Zr O", "tags": "01110110100100100000110011110000010110001101001101000110001101001101100012212112121121211212222111121122221221122221211121122112121112212211212211111111111111111111111", "positions_angstrom": [[3.617, 1.126, 7.397], [10.156, 0.296, 11.9], [7.683, 9.615, 10.934], [7.607, 0.406, 9.954], [2.63, 7.328, 5.57], [7.038, 5.916, 11.71], [3.302, 1.952, 11.493], [6.095, 4.151, 5.807], [7.278, 6.938, 12.9], [1.507, 3.139, 6.193], [9.418, 0.23, 6.024], [1.914, 8.317, 9.933], [2.141, 4.634, 5.954], [0.182, 6.115, 6.016], [6.379, 2.84, 10.07], [10.441, 2.784, 5.861], [6.279, 2.517, 5.998], [1.749, 6.162, 6.346], [7.219, 9.412, 6.876], [8.988, 1.961, 7.947], [4.147, 0.582, 11.721], [8.823, 9.821, 12.103], [2.459, 2.173, 5.296], [8.832, 9.543, 6.977], [6.653, 4.42, 12.2], [4.312, 8.61, 10.822], [8.116, 8.23, 10.198], [8.041, 1.85, 15.383], [9.32, 8.074, 6.581], [2.61, 7.685, 8.666], [4.846, 8.746, 6.337], [6.202, 2.205, 7.596], [6.778, 5.261, 6.798], [4.76, 9.634, 11.97], [9.443, 6.507, 6.952], [10.006, 1.085, 10.454], [6.557, 2.033, 12.724], [1.699, 2.822, 7.788], [9.465, 6.393, 8.584], [7.808, 2.2, 5.546], [1.157, 8.205, 11.323], [5.808, 6.401, 10.774], [3.26, 8.761, 6.114], [10.37, 7.297, 11.001], [5.09, 1.649, 5.281], [9.194, 1.832, 6.322], [2.756, 1.797, 9.951], [1.518, 7.082, 13.949], [9.324, 9.931, 8.475], [8.347, 5.706, 10.788], [3.969, 6.852, 8.98], [2.619, 8.9, 7.591], [6.53, 4.688, 8.298], [0.87, 9.72, 11.825], [5.974, 3.039, 11.616], [3.077, 2.262, 8.424], [6.088, 8.315, 7.243], [6.265, 6.781, 6.753], [9.106, 6.93, 10.077], [2.3, 2.328, 12.696], [3.602, 1.123, 5.766], [4.374, 3.173, 11.543], [8.343, 5.433, 6.453], [1.749, 6.509, 7.954], [6.391, 9.548, 11.895], [10.438, 7.515, 14.092], [5.746, 3.326, 8.675], [8.995, 0.857, 9.183], [5.077, 7.52, 9.925], [5.972, 8.356, 8.876], [3.092, 10.142, 5.263], [4.138, 3.494, 8.524], [4.056, 10.588, 18.959], [0.01, 8.564, 21.329], [0.059, 10.315, 23.284], [1.06, 8.716, 17.745], [1.425, 10.314, 21.809], [0.318, 6.756, 16.591], [4.288, 9.073, 13.375], [6.673, 3.307, 21.828], [10.133, 8.782, 19.274], [5.262, 1.562, 21.339], [7.956, 2.905, 17.503], [6.599, 3.352, 19.477], [9.265, 5.058, 22.92], [8.984, 8.844, 17.432], [8.117, 10.311, 23.35], [10.193, 4.989, 19.161], [1.08, 4.834, 17.715], [7.785, 5.057, 21.541], [3.828, 10.207, 16.276], [6.673, 6.808, 21.827], [2.86, 10.312, 23.344], [8.119, 6.811, 23.349], [1.424, 3.313, 21.807], [6.416, 10.248, 19.801], [10.064, 1.37, 15.18], [3.141, 3.622, 16.068], [6.679, 1.242, 17.654], [6.677, 10.309, 21.823], [1.226, 10.274, 19.682], [10.22, 1.221, 13.188], [5.303, 3.307, 23.3], [5.258, 5.056, 21.341], [1.423, 6.814, 21.809], [2.539, 8.564, 21.525], [9.205, 3.213, 19.187], [7.788, 8.559, 21.536], [9.263, 8.56, 22.919], [5.308, 4.975, 19.212], [6.088, 6.852, 19.741], [5.259, 8.553, 21.341], [8.118, 3.307, 23.353], [9.266, 1.56, 22.918], [5.304, 6.805, 23.3], [2.471, 3.423, 18.003], [0.008, 5.062, 21.328], [5.447, 1.474, 19.246], [9.076, 6.79, 19.102], [9.437, 1.465, 17.317], [0.061, 3.313, 23.285], [4.851, 4.83, 16.024], [9.213, 10.452, 19.51], [4.006, 5.061, 22.922], [5.303, 10.309, 23.29], [5.221, 8.699, 19.194], [1.195, 6.723, 19.599], [2.542, 1.561, 21.523], [1.208, 3.352, 19.727], [4.007, 8.56, 22.922], [6.259, 5.589, 17.582], [6.489, 9.314, 15.108], [-0.042, 1.502, 19.184], [2.538, 5.066, 21.526], [0.059, 6.811, 23.286], [6.949, 3.288, 14.272], [0.013, 1.567, 21.328], [4.008, 1.56, 22.92], [6.46, 8.559, 17.605], [4.156, 3.079, 19.015], [7.79, 1.56, 21.533], [7.805, 6.908, 17.492], [2.861, 3.312, 23.336], [2.861, 6.814, 23.341], [4.446, 8.641, 15.252], [6.434, 3.55, 16.278], [8.382, 7.08, 15.582], [2.043, 6.786, 17.772], [3.638, 5.356, 18.057], [4.699, 6.717, 15.576], [7.561, 10.185, 16.601], [9.937, 5.278, 15.356], [2.471, 10.23, 17.675], [0.398, 3.24, 15.193], [2.032, 7.43, 12.455], [0.925, 10.497, 15.857], [7.919, 8.405, 13.965], [1.649, 1.611, 17.856], [9.002, 9.905, 15.079], [2.174, 3.54, 14.259], [8.915, 4.844, 17.192], [3.532, 8.167, 18.184], [2.251, 7.909, 15.154], [1.454, 5.47, 14.227], [8.496, 4.522, 14.299], [0.004, 8.671, 15.874], [5.074, 4.114, 14.244]]}, "run_times": ["melt and quench of 2 cells with the learned potential PET-MAD, 64 runs (167 atoms): 2,352 to 5,204 s each on 4 vCPUs (AMD EPYC, Intel Xeon).", "r²SCAN relaxation, 128 runs (167 atoms): 99 to 1,208 s each on 16 vCPUs (AMD EPYC, Intel Xeon).", "HSE06 single point, 4 runs (167 atoms): 460 to 646 s each on 16 vCPUs (AMD EPYC)."]}